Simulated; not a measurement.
{"formula": "CsClF6", "space_group": "R-3m", "property": "refractive index and optical absorption", "method": {"name": "r²SCAN by independent particles, moved to HSE06's gap, without excitons, local fields, phonons or spin–orbit coupling", "program": "dft", "known_error": "In our tests on 54 crystals with direct gaps over 1.2 eV, it missed the refractive index measured below the gap by 3% on average, while Abbe numbers were about a quarter too high, and absorption near the edge was often only half the measured."}, "notes": ["The onsets rest on HSE06's gap, which is too narrow in such halides, and leave out excitons, which lower a real edge and so take back part of that error. In our tests on five, that gap lay from 1.5 eV under the measured edge of absorption to 0.3 above it.", "Coordinates of k are in the reciprocal axes of the conventional cell.", "The remaining notes are on the crystal's structure and ground state.", "The gap of a halide in r²SCAN is typically 25 to 35% too narrow, by our tests."], "structure": {"cell": {"a": 5.722, "c": 15.165}, "sites": [["Cs", "3a", 0, 0, 0], ["Cl", "3b", 0, 0, 0.5], ["F", "18h", 0.1483, 0.8517, 0.4319]], "relaxed_in": "r²SCAN", "starting_structure": "a calculated one from the Alexandria database"}, "values": {"refractive_index_at_long_wavelengths": 1.73, "electronic_permittivity": 2.99, "refractive_index_at_589_nm": 1.79, "birefringence_at_long_wavelengths": 0.002, "birefringence_at_589_nm": 0.002, "abbe_number": 17, "onset_of_direct_absorption_at_1_per_μm_eV": 4.54, "onset_above_band_gap_eV": 0.15, "onset_of_direct_absorption_at_10_per_μm_eV": 4.54, "direct_absorption_at_589_nm_per_μm": 0, "efficiency_of_an_ideal_solar_cell_0.5_μm_thick_by_direct_absorption_percent": 0.0}, "ground_state": {"method": "r²SCAN", "program": "dft", "energy_above_hull_meV_per_atom": 0, "magnetic_order": "none"}, "notes_on_the_results": {"notes": ["Every transition is moved up by 0.91 eV, which makes the least direct gap 4.54 eV, as in HSE06. The band gap in HSE06 is 4.39 eV, and without phonons nothing is absorbed between the two.", "The transition across r²SCAN's least direct gap, at the zone-boundary point k = (0.5, 0, 0.5), is weak: its Kane energy 2|p|²/m is 0.86 eV, as a mean over polarisations (1.3 across c and 0.05 along c). No transition at that point up to 3.0 eV higher has a mean Kane energy of 1 eV. But absorption is strong just above that gap, so the transition across the least direct gap doesn't describe the edge.", "Up to 12 eV, the mean ε₂, smoothed by 0.1 eV, has peaks of 11 at 4.8 eV, 1.9 at 6.4 eV, 13 at 8.3 eV and 0.49 at 9.7 eV."]}, "run_times": {"this_property": ["HSE06 single point with band energies (8 atoms, 50 k-points, bands at 4 k-points): 15 s on 16 vCPUs (Intel Xeon).", "r²SCAN single point with independent-particle optics (8 atoms, 5×5×5 k-mesh, 59 bands, k·p interpolation between the k-points): 24 s on 4 vCPUs (Intel Xeon).", "r²SCAN single point with independent-particle optics (8 atoms, 5×5×5 k-mesh, 1 k-point for the optics, 17 empty bands): 10 s on 4 vCPUs (Intel Xeon).", "Together these used 6.3 vCPU-minutes."]}}